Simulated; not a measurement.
{"formula": "EuPdIn2", "space_group": "Cmcm", "property": "relaxed structure and formation energy", "method": {"name": "r²SCAN", "program": "dft", "known_error": "On alloys and other crystals with few anions or none in our tests, it missed measured formation enthalpies by 0.05 eV per atom and volumes by 1.5% on average. Its competing phases and elements may have used one too. Put on one zero, their energies agreed within 0.13 meV per atom in nine of ten, but about one magnetic run in fifty ended in another state."}, "notes": ["A learned potential took the relaxation's first steps, and DFT finished it. No distortion of lower symmetry was looked for, except any that an order of spins or orbitals brings, so the crystal may be unstable against one.", "The hull is built from a list of measured and predicted phases of these elements, in the same method. Most of those were relaxed by a learned potential and then loosely by DFT, which in a few left the potential's cell as it was.", "In our tests the cohesive energies of 22 transition metals missed by 0.4 eV per atom on average, and a compound carries its elements' errors in proportion.", "The states at the Fermi level are averaged over about 0.1 eV.", "r²SCAN puts Eu's filled 4f levels too high, which narrows the gap of a compound of divalent Eu or closes it, and its volume can be 5% too small.", "r²SCAN can choose the wrong magnetic order in a metal."], "caution": "Some of these results are doubtful; see the notes after them.", "values": {"formation_energy_eV_per_atom": -0.723, "energy_above_hull_meV_per_atom": 0, "cohesive_energy_eV_per_atom": 3.49, "band_gap_eV": 0.0, "states_at_fermi_level_per_eV_per_atom": 0.59, "unenhanced_sommerfeld_coefficient_mJ_per_K2_per_mol_of_atoms": 1.39, "density_g_per_cm3": 8.59, "volume_Å3_per_atom": 23.58, "magnetic_order": "ferromagnetic", "kind_of_order_is_decided_in_this_method": true, "net_moment_μB_per_formula_unit": 7.12, "dimensions_of_bonding": 3, "is_polar": false, "nearest_neighbours_Å": {"Pd–In": 2.78, "Eu–Pd": 2.98}, "neighbours": {"Eu": "3 Pd (1 at 2.98 and 2 at 3.24 Å) and 10 In (4 at 3.40, 2 at 3.42 and 4 at 3.55 Å)", "Pd": "6 In (2 at 2.78 and 4 at 2.85 Å) and 3 Eu (1 at 2.98 and 2 at 3.24 Å)", "In": "3 Pd (1 at 2.78 and 2 at 2.85 Å), 4 In (1 at 3.08, 1 at 3.21 and 2 at 3.26 Å) and 5 Eu (2 at 3.40, 1 at 3.42 and 2 at 3.55 Å)"}, "lowest_mixture_of_other_formulas": [{"formula": "Eu2Pd4In5", "space_group": "P2_1/m", "share_of_atoms": 0.55, "formation_energy_eV_per_atom": -0.699, "structure_is_by_analogy": true}, {"formula": "EuIn2", "space_group": "P6_3/mmc", "share_of_atoms": 0.3, "formation_energy_eV_per_atom": -0.647, "structure_is_from": "the Materials Project"}, {"formula": "EuPdIn", "space_group": "Pnma", "share_of_atoms": 0.15, "formation_energy_eV_per_atom": -0.781, "structure_is_from": "the Materials Project"}], "energy_above_that_mixture_meV_per_atom": -27}, "structure": {"cell": {"a": 4.555, "b": 10.58, "c": 7.827}, "sites": [["Eu", "4c", 0, 0.0653, 0.25], ["Pd", "4c", 0, 0.7836, 0.25], ["In", "8f", 0, 0.3533, 0.053]], "relaxed_in": "r²SCAN", "before_relaxation": {"source": "a calculated one from the Materials Project", "space_group": "Cmcm", "cell": {"a": 4.567, "b": 10.536, "c": 7.894}, "sites": [["Eu", "4c", 0, 0.0654, 0.25], ["Pd", "4c", 0, 0.7835, 0.25], ["In", "8f", 0, 0.3527, 0.0532]]}}, "notes_on_the_results": {"notes": ["The formation energy is relative to distorted bcc Eu (antiferromagnetic in r²SCAN), fcc Pd (ferromagnetic in r²SCAN, unlike the real metal; the moments lower it by about 10 meV per atom) and tetragonal In.", "Learned potentials relaxed some other structures of this formula and put them higher, and DFT didn't calculate them, so one may still be lower. The nearest is in space group I4mm, and is estimated to lie about 50 meV per atom higher.", "The relaxed crystal is itself among the listed phases, one from the Materials Project, and the Materials Project or the COD lists a sample in its space group."]}, "run_times": {"relaxation_and_ground_state": ["r²SCAN single point, 6 runs (8 atoms, spin-polarised): from 13 s (240 k-points, light settings) to 38 s (320 k-points, light settings) on 4 vCPUs (AMD EPYC), summing to 2.3 min.", "r²SCAN single point, 13 runs (spin-polarised): from 13 s (16 atoms, 120 k-points, light settings) to 3.3 min (32 atoms, 256 k-points) on 16 vCPUs (AMD EPYC), summing to 8.8 min.", "r²SCAN relaxation, 3 runs (8 atoms, spin-polarised): from 18 s (240 k-points, 5 steps) to 40 s (1,024 k-points, 4 steps) on 16 vCPUs (AMD EPYC), summing to 77 s.", "r²SCAN single point with band energies (8 atoms, 1,024 k-points, bands at 244 k-points, spin-polarised): 37 s on 16 vCPUs (AMD EPYC).", "Together these used 3.0 vCPU-hours."]}}